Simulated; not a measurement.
{"formula": "Ce2Ni5B4", "space_group": "C2/m", "property": "surface energy and work function", "of": {"face": "(0 0 1)", "terminations": ["Ni, with Ce at 0.83 Å beneath it as cut", "Ce, with B at 0.99 Å beneath it as cut"]}, "method": {"name": "r²SCAN on a slab", "program": "dft"}, "notes": ["The cut breaks 28.5 Ce–Ni (3.16 to 3.30 Å), 12.2 Ce–Ce (3.39 to 3.73 Å), 8.1 Ce–B (2.84 Å), 8.1 Ni–Ni (2.50 Å) and 4.1 Ni–B (2.03 Å) bonds per nm², for the two new faces together.", "The slab's two sides differ, so its energy and stress are their means, and any pair of numbers is in the order of the terminations.", "The slab is bare and stoichiometric. A learned potential (PET-OMat) chose its cut and starting positions, from which r²SCAN relaxed it, with its middle held.", "The remaining notes are on the crystal's structure and ground state.", "r²SCAN leaves the 4f electron of trivalent Ce at the Fermi level, which can make an insulator a metal. A partly filled 4f shell has several states in r²SCAN, and a calculation can end in one that is up to 0.1 eV per atom above the lowest.", "r²SCAN can give a metal moments that are too large, or that the real one lacks, and can choose the wrong order."], "caution": "Some of these results are doubtful; see the notes after them.", "structure": {"cell": {"a": 9.653, "b": 5.097, "c": 6.603, "beta": 124.32}, "sites": [["Ce", "4i", 0.268, 0, 0.8472], ["Ni", "2a", 0, 0, 0], ["Ni", "8j", 0.0789, 0.2552, 0.374], ["B", "4i", 0.2217, 0, 0.334], ["B", "4i", 0.4037, 0, 0.3571]], "relaxed_in": "r²SCAN", "starting_structure": "a calculated one from the Materials Project", "slab": {"atoms": 44, "thickness_A": 10.9, "surface_cell": {"a": 5.1, "b": 9.65, "gamma": 90.0}}}, "values": {"mean_surface_energy_J_per_m2": null, "work_function_eV": null}, "ground_state": {"method": "r²SCAN", "program": "dft", "energy_above_hull_meV_per_atom": 14, "magnetic_order": "antiferromagnetic"}, "notes_on_the_results": {"notes": ["Those differ slightly, which adds to the error of any difference between the runs, and can by itself fail a check.", "The slab, or the cell that it's set against, may not have kept the crystal's state of spins and orbitals. So its figures are unreliable, and none is given as a value."], "on_the_method": {"known_error": "None applies, since it gives no value."}}, "run_times": {"this_property": ["The learned potential PET-OMat, first guess at the structure, which DFT may not use (22 atoms): 9 s on 4 vCPUs (AMD EPYC).", "The learned potential PET-OMat, screening and relaxations of candidate slabs, 4 runs: from 69 s (at most 96 atoms, 1 face) to 5.8 min (at most 96 atoms, 12 faces) on 16 vCPUs (AMD EPYC), summing to 9.8 min.", "r²SCAN relaxation in a fixed cell, with its SCF unconverged, 3 runs (32 k-points, spin-polarised, cell with vacuum): from 34 min (44 atoms) to 92 min (66 atoms) on 16 vCPUs (AMD EPYC), summing to 3.1 h.", "r²SCAN relaxation in a fixed cell (44 atoms, 32 k-points, spin-polarised, cell with vacuum, 7 steps): 2.5 h on 32 vCPUs (AMD EPYC).", "r²SCAN single point, with its SCF unconverged (44 atoms, 66 k-points, spin-polarised, cell with vacuum): 67 min on 16 vCPUs (AMD EPYC).", "r²SCAN single point (44 atoms, 66 k-points, spin-polarised, cell with vacuum): 4.1 h on 32 vCPUs (Intel Xeon).", "r²SCAN single point, 4 runs (spin-polarised): from 1.8 min (22 atoms, 792 k-points) to 11 min (66 atoms, 54 k-points, cell with vacuum) on 16 vCPUs (AMD EPYC), summing to 20 min.", "r²SCAN relaxation in a fixed cell, 2 runs (spin-polarised, cell with vacuum): 3.9 min (44 atoms, 32 k-points, 5 steps) and 7.7 min (66 atoms, 24 k-points, 6 steps) on 16 vCPUs (AMD EPYC).", "r²SCAN relaxation in a fixed cell, out of memory (66 atoms, 32 k-points, spin-polarised, cell with vacuum): 5 s on 32 vCPUs (AMD EPYC).", "Together these used 287 vCPU-hours.", "These runs were for 4 cuts of its faces together."]}}